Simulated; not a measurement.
{"formula": "Cr4Rh5Ir4", "space_group": "I4/m", "property": "orbital make-up of the electronic states", "method": {"name": "r²SCAN, with Löwdin's projections of the states", "program": "our DFT code", "known_error": "In our tests on 61 crystals, our DFT code and VASP agreed within 0.05 eV on a centre and 1 point on a share nine times in ten, but another choice of orbitals often changes a share by 10 to 60% of itself, and typically moves a centre by 0.1 eV, or by 0.3 for an early metal's d and 0.7 for a metal's p."}, "notes": ["Our DFT code projects the states on free atoms' orbitals, made orthogonal by Löwdin's method, and our own script averages over energy, so counts and shares are approximate.", "A shell's centre is the mean energy of the middle 80% of its filled states, over all its element's atoms, and its marks are the means around their 10% and 90% points. Its count includes its share of the bonds, so a formally empty shell has one too.", "Energies are from the Fermi level, and states are counted down to −12 eV, or −17 for Cr 3d. A shell may have gaps between its marks, so its centre is a mean and needn't be a level. Weight in a distant band can pull a mark far out, and the centre too.", "Densities of states are of both spins, and are converged to about 5%, except beside narrow peaks and in dips. Those at the Fermi level are averaged over about 0.1 eV, so beside a steep edge they take in its tail.", "The rest of the states lies in shells that aren't named, such as most elements' outer s, or in no orbital, as between the atoms. Most metals' empty p shells aren't projected on, so their neighbours' counts and shares take in part of that weight.", "These states are calculated without spin–orbit coupling, which would split Ir 5d.", "The remaining notes are on the crystal's structure and ground state.", "r²SCAN puts the magnetic metals Cr, Fe and Co too low in energy beside many of their compounds, so one that has been made can seem unstable, most of all where that element is among its competing phases.", "r²SCAN can give a metal moments that are too large, or that the real one lacks, and can choose the wrong order."], "values": {"filled_shells": {"Cr 3d": {"electrons_per_atom": 4.9, "centre_eV": -2.17, "lower_mark_eV": -4.9, "upper_mark_eV": -0.5}, "Rh 4d": {"electrons_per_atom": 8.2, "centre_eV": -3.15, "lower_mark_eV": -5.3, "upper_mark_eV": -0.9}, "Ir 5d": {"electrons_per_atom": 7.9, "centre_eV": -3.52, "lower_mark_eV": -6.0, "upper_mark_eV": -0.8}}, "states_at_the_fermi_level_per_eV_per_atom": 0.86, "mean_states_per_eV_per_atom_in_ranges_from_the_fermi_level": {"−1.5 to 0 eV": 1.18, "−0.3 to 0 eV": 0.92, "0 to 0.3 eV": 0.86, "0 to 1.5 eV": 0.82}, "shares_at_the_fermi_level_percent": {"Rh 4d": 34, "Ir 5d": 29, "Cr 3d": 28, "the rest": 9}, "states_at_the_fermi_level_per_eV_per_atom_of_its_element": {"Cr 3d": 0.79, "Rh 4d": 0.77, "Ir 5d": 0.81}}, "structure": {"cell": {"a": 9.664, "c": 3.808}, "sites": [["Cr", "8h", 0.1513, 0.2263, 0], ["Rh", "2a", 0, 0, 0], ["Rh", "8h", 0.3083, 0.4597, 0], ["Ir", "8h", 0.0795, 0.616, 0]], "relaxed_in": "r²SCAN", "starting_structure": "a calculated one from the Alexandria database"}, "ground_state": {"method": "r²SCAN", "program": "our DFT code", "energy_above_hull_meV_per_atom": 43, "magnetic_order": "antiferromagnetic"}, "notes_on_the_results": {"notes": ["Within 1.5 eV of the Fermi level the density of states, per eV and atom and averaged over about 0.1 eV, is highest (1.42) at the lower end of that range. Within 1.5 eV of the Fermi level it is lowest (0.58) at the upper end of that range."]}, "run_times": {"this_property": ["Our DFT code, r²SCAN single point with density of states (26 atoms, 144 k-points, 833-point k-mesh for the density of states, spin-polarised): 95 s on 16 vCPUs (AMD EPYC)."]}}